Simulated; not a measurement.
{"material": "amorphous Ge₂₈As₂₆Sb₁₅Se₃₁", "family": "selector and phase-change alloys", "design": {"base": "Ge", "second": "As", "second_percent": 26, "third": "Se", "third_percent": 31, "fourth": "Sb", "fourth_percent": 15}, "nominal_atomic_percent": {"As": 26.0, "Ge": 28.0, "Sb": 15.0, "Se": 31.0}, "method": "One cell of this glass, which learned potentials quenched from the melt and DFT then relaxed. One cell's values scatter about the glass's. The melts were cooled under a load, which was chosen to bring six trial glasses near their measured densities. So fast a quench leaves more disorder than a real glass has, and the composition may really crystallise or unmix. VASP then calculated the cells in r²SCAN+rVV10 at one k-point, without spin. A cell counts as relaxed if no force is over 0.15 eV/Å. A learned potential proposes how the ions follow a strain or a field, and directions in which it slides are pinned. That can leave one cell's modulus a fifth too high. The moduli are Voigt's averages, an upper bound. Neighbours are counted within 0.4 Å of the sum of their covalent radii but not across four-membered rings, and their means are over the atoms. The mean bond length averages each kind of bond's median. The formation energy is from the elements' crystals and molecules, whose runs had their own cutoff and k-meshes, with no correction. The electrons' responses are plain r²SCAN's. The spectrum is of independent electrons on a finer mesh, with the empty bands raised by HSE06's shift. Tauc's line is fitted where α is 100,000 to 400,000 per cm. The index is at 1550 nm, from that spectrum alone. The index leaves out the defects' absorption, below the Tauc gap or under 0.25 eV in r²SCAN. A nearly gapless cell's index can be a fifth from the others'.", "check_against_measurements": {"summary": "Against measurements on chalcogenide films and glasses, this method's mean error, and its root-mean-square error in a change, were: density 3% low and 4% (32 cases, and 1 with no value); Young's modulus 14% low and 20% (32 cases); index 7% high and 11% (18 cases); dielectric constant κ 4% high and 24% (8 cases, and 2 with no value); Tauc gap 22% low and 29% (27 cases). Over amorphous materials of all sorts, they were 1% high and 2% for 50 bond lengths, and 1% high and 13% for 53 coordination numbers. Between like materials the Tauc gap did no better than predicting no change. There were too few cases to judge dielectric constant κ. No formation energy or thermal conductivity was compared.", "properties": {"density": {"bar": "met", "least_change_taken_as_resolved": "10%"}, "Young's modulus": {"bar": "missed, with an error in a change of 20%, against a bar of 13% and 44% for predicting no change", "least_change_taken_as_resolved": "22%"}, "refractive index": {"bar": "missed, with an error in a change of 11%, against a bar of 3.5% and 22% for predicting no change", "least_change_taken_as_resolved": "13%"}, "mean bond length": {"bar": "missed, with an error in a change of 2.7% among films, against a bar of 2% and 22% for predicting no change", "least_change_taken_as_resolved": "4%"}, "mean coordination number": {"bar": "missed, with an error in a change of 13% (15% among films), against a bar of 10% and 69% for predicting no change", "least_change_taken_as_resolved": "17%"}}, "failed": {"Tauc gap, between like materials": "an error in a change of 29%, against a bar of 9% and 24% for predicting no change"}}, "atoms_in_the_cell": {"As": 27, "Ge": 29, "Sb": 15, "Se": 32}, "density_g_per_cm3": 5.137, "youngs_modulus_gpa": 35.353, "mean_coordination": 3.029, "mean_bond_length_angstrom": 2.535, "formation_energy_ev_per_atom": -0.022, "bulk_modulus_gpa": 25.788, "shear_modulus_gpa": 13.902, "failures": [], "structure_from_the_learned_potential": {"cubic_cell_side_angstrom": 14.028, "positions_angstrom": {"As": [[12.588, 9.971, 3.088], [4.491, 8.391, 5.978], [5.1, 11.051, 3.237], [9.679, 8.591, 3.886], [4.059, 6.692, 9.412], [3.157, 10.164, 11.47], [6.797, 11.178, 12.099], [10.661, 7.511, 7.565], [7.016, 13.99, 9.328], [8.474, 6.879, 8.661], [0.112, 2.159, 0.346], [1.611, 5.947, 6.097], [7.431, 8.628, 4.915], [4.96, 13.527, 3.052], [6.788, 8.702, 11.887], [7.299, 0.863, 11.614], [12.985, 0.386, 10.681], [3.894, 11.705, 7.951], [12.434, 6.4, 1.342], [0.833, 8.793, 8.419], [10.011, 9.897, 7.228], [12.711, 10.05, 0.623], [8.851, 8.403, 1.522], [3.354, 10.311, 4.908], [4.534, 12.155, 11.883], [13.377, 9.406, 6.568], [11.761, 12.326, 0.272]], "Ge": [[12.556, 2.043, 12.495], [12.612, 3.013, 2.108], [0.359, 7.803, 4.968], [11.0, 8.223, 0.348], [9.557, 0.034, 11.955], [13.229, 12.551, 12.283], [2.26, 10.004, 0.179], [7.601, 11.645, 9.791], [4.677, 13.243, 9.662], [5.792, 0.083, 5.343], [2.753, 7.573, 7.518], [6.702, 11.016, 0.775], [7.773, 8.909, 7.375], [0.28, 11.809, 6.184], [2.033, 6.186, 10.751], [9.104, 1.938, 7.616], [2.593, 1.763, 7.717], [9.63, 0.986, 4.437], [6.909, 5.022, 13.83], [5.972, 10.325, 8.432], [4.92, 8.893, 10.211], [8.928, 8.459, 10.593], [10.696, 10.944, 4.485], [3.892, 4.388, 13.479], [5.647, 2.598, 8.216], [12.641, 6.399, 3.872], [7.222, 11.053, 4.443], [7.986, 3.171, 10.843], [6.629, 2.328, 4.764]], "Sb": [[1.342, 11.165, 9.701], [13.61, 6.57, 9.754], [2.804, 12.767, 0.529], [3.841, 6.641, 3.944], [7.793, 5.977, 2.161], [3.205, 13.584, 6.087], [5.782, 8.109, 2.481], [13.498, 4.978, 7.36], [0.377, 4.967, 13.542], [2.066, 8.765, 3.125], [10.122, 10.733, 9.797], [3.589, 1.994, 2.097], [0.401, 13.734, 1.738], [10.216, 6.24, 5.096], [12.962, 1.313, 5.611]], "Se": [[3.658, 3.835, 7.455], [3.183, 1.034, 9.944], [2.678, 4.615, 1.464], [10.906, 4.548, 1.367], [10.801, 2.838, 5.938], [5.981, 4.113, 10.082], [6.396, 13.471, 1.127], [7.397, 12.564, 6.272], [2.304, 3.895, 11.702], [5.089, 6.302, 12.901], [8.192, 2.411, 3.016], [8.782, 4.696, 12.467], [12.102, 13.039, 6.478], [8.934, 11.845, 2.966], [9.74, 11.875, 13.003], [10.714, 7.565, 12.091], [7.388, 3.68, 6.595], [10.471, 1.509, 13.529], [13.275, 10.446, 11.207], [11.662, 0.958, 2.997], [5.695, 2.904, 13.942], [10.778, 0.016, 9.901], [1.513, 1.244, 3.541], [12.539, 4.33, 11.667], [4.57, 3.307, 4.103], [0.227, 2.466, 8.043], [4.639, 9.342, 0.239], [1.454, 7.344, 12.757], [1.463, 13.364, 12.395], [9.782, 3.541, 9.343], [13.785, 4.237, 3.825], [0.302, 11.543, 3.663]]}}, "structure_relaxed_by_dft": {"cubic_cell_side_angstrom": 13.996, "positions_angstrom": {"As": [[12.452, 9.955, 3.168], [4.428, 8.351, 5.808], [5.051, 11.046, 3.017], [9.625, 8.459, 3.893], [4.018, 6.697, 9.436], [3.257, 10.219, 11.429], [6.887, 11.177, 11.966], [10.515, 7.067, 7.564], [7.099, 13.91, 9.118], [8.309, 6.743, 8.687], [13.94, 2.246, 0.417], [1.554, 5.972, 6.264], [7.331, 8.533, 4.861], [5.325, 13.604, 2.927], [6.769, 8.704, 11.959], [7.097, 0.823, 11.439], [12.814, 0.484, 10.843], [3.984, 11.479, 7.841], [12.314, 6.308, 1.457], [0.823, 8.915, 8.433], [10.101, 9.542, 7.177], [12.597, 9.963, 0.725], [8.71, 8.385, 1.568], [3.185, 10.151, 4.597], [4.641, 12.219, 11.797], [13.352, 9.495, 6.566], [11.72, 12.279, 0.424]], "Ge": [[12.249, 2.117, 12.633], [12.541, 2.983, 2.322], [0.302, 7.753, 5.038], [10.868, 8.128, 0.422], [9.352, 0.064, 12.033], [13.166, 12.601, 12.395], [2.315, 9.871, 13.947], [7.663, 11.567, 9.641], [4.742, 13.129, 9.471], [5.993, 0.264, 5.332], [2.768, 7.644, 7.536], [7.473, 11.363, 0.712], [7.751, 8.746, 7.3], [0.613, 11.776, 6.193], [1.969, 6.352, 10.802], [8.91, 2.445, 7.302], [2.527, 1.16, 7.316], [10.15, 1.127, 4.935], [6.686, 5.035, 13.689], [6.043, 10.198, 8.368], [4.976, 8.855, 10.204], [8.86, 8.368, 10.594], [10.477, 10.866, 4.448], [3.689, 4.356, 13.353], [5.623, 2.51, 7.744], [12.537, 6.301, 3.988], [7.087, 11.012, 4.426], [7.721, 3.175, 10.687], [6.821, 2.506, 4.536]], "Sb": [[1.356, 11.249, 9.785], [13.562, 6.945, 9.807], [2.844, 12.734, 0.509], [3.693, 6.448, 3.974], [7.536, 5.941, 2.098], [3.518, 13.187, 5.796], [5.56, 8.06, 2.422], [13.296, 5.194, 7.535], [0.242, 4.838, 13.571], [1.869, 8.433, 2.936], [10.137, 10.543, 9.663], [3.683, 1.641, 1.872], [0.435, 13.602, 1.883], [10.059, 5.833, 5.095], [13.965, 1.572, 6.612]], "Se": [[3.483, 3.27, 6.792], [3.05, 0.8, 9.632], [2.544, 4.387, 1.404], [10.723, 4.491, 1.745], [10.914, 3.282, 6.068], [5.671, 3.909, 9.785], [6.65, 13.735, 0.931], [7.51, 12.575, 6.212], [2.099, 3.926, 11.572], [4.84, 6.344, 12.898], [8.691, 2.141, 3.192], [8.515, 4.801, 12.249], [12.849, 13.246, 7.148], [8.791, 11.937, 2.943], [9.624, 11.803, 13.111], [10.72, 7.566, 12.086], [7.106, 4.11, 6.319], [10.174, 1.526, 13.666], [13.351, 10.485, 11.331], [11.924, 0.897, 3.216], [5.562, 2.895, 13.579], [10.625, 0.032, 10.027], [1.712, 1.156, 3.585], [12.204, 4.366, 11.841], [5.099, 3.504, 3.288], [13.89, 3.001, 8.821], [4.696, 9.429, 0.252], [1.488, 7.493, 12.8], [1.423, 13.498, 12.461], [9.626, 3.587, 9.34], [13.874, 4.284, 3.855], [0.322, 11.498, 3.627]]}}, "run_times": ["melt and quench on a learned NEP in LAMMPS, and an anneal on PET-MAD-S 1.6, 6 runs (97 to 103 atoms): 1,137 to 1,611 s each on 4 vCPUs (AMD EPYC).", "r²SCAN+rVV10 relaxation in VASP, 6 runs (97 to 103 atoms): 312 to 1,684 s each on 16 vCPUs (AMD EPYC, Intel Xeon).", "r²SCAN response to a field in VASP, 3 runs (97 to 103 atoms): 1,401 to 3,366 s each on 16 vCPUs (AMD EPYC, Intel Xeon).", "r²SCAN+rVV10 force constants in VASP, 3 runs (97 to 103 atoms): 453 to 693 s each on 16 vCPUs (AMD EPYC, Intel Xeon).", "r²SCAN+rVV10 elastic constants in VASP, 6 runs (97 to 103 atoms): 756 to 1,283 s each on 16 vCPUs (AMD EPYC, Intel Xeon).", "HSE06 levels in VASP, 4 runs (97 to 103 atoms): 161 to 277 s each on 16 vCPUs (AMD EPYC, Intel Xeon).", "r²SCAN optical spectrum in VASP, 4 runs (97 to 103 atoms): 363 to 713 s each on 16 vCPUs (AMD EPYC, Intel Xeon).", "r²SCAN response to a field in VASP, with no result: 85 s on 16 vCPUs (AMD EPYC)."]}